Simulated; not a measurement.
{"formula": "CuAuGa2O4", "space_group": "P-6m2", "property": "point defect", "of": {"defect": "F on O's site", "site": ["O", "2h", "1/3", "2/3", 0.3236]}, "method": {"name": "HSE06 supercell at one k-point, with the atoms held where r²SCAN left them after a search in PBEsol, and corrected for its size", "program": "VASP 6.6.1, with our DFT code for the band gap and the permittivities, and pydefect 0.10.1 for the correction"}, "notes": ["Charges from +1 to −1 were calculated, in a supercell of 96 atoms whose images lie 10.3 Å apart. There, at one mean-value k-point, away from Γ, VASP relaxed eleven defect structures with PBEsol, and then, with r²SCAN, the best at each charge that the defect held. A relaxation stops, often at its first step in the second functional, once it is predicted to gain under 4 meV more in the first or 8 meV in the second, and that gain is counted. One that runs out of steps may have up to 50 meV left. The size correction (after Kumagai and Oba) uses a static permittivity of 8.1 to 12.3 by axis. Of two sites it is on the one that is lowest at a charge of +1, by 0.09 eV in PBEsol. Its other charges were started only there, and on another site its levels may differ.", "Only the nearest neighbours are listed, so longer bonds may be left out.", "A shallow level's depth isn't the hybrid's own, since the model takes its mass and permittivity from the study in r²SCAN.", "The remaining notes are on the crystal's structure and ground state.", "r²SCAN binds monovalent Cu in oxides too weakly against divalent Cu and the metal, by about 0.1 eV for each Cu atom in our test against measurement. So it makes Cu₂O unstable against CuO and Cu, though the real one is stable.", "r²SCAN puts Cu's and Ag's filled d levels too high, so such a compound's gap is typically 0.8 to 1.5 eV too narrow, and can close."], "caution": "Some of these results are doubtful; see the notes after them.", "values": {"host_band_gap_eV": 1.49, "stable_charges": [1, 0], "further_charges_may_be_stable": true, "transition_levels": [{"charges": "+1/0", "above_valence_band_eV": 1.44, "below_conduction_band_eV": 0.05, "kind": "shallow donor"}]}, "structure": {"cell": {"a": 2.986, "c": 11.879}, "sites": [["Cu", "1a", 0, 0, 0], ["Au", "1d", "1/3", "2/3", 0.5], ["Ga", "2i", "2/3", "1/3", 0.2402], ["O", "2g", 0, 0, 0.1556], ["O", "2h", "1/3", "2/3", 0.3236]], "relaxed_in": "r²SCAN", "starting_structure": "a calculated one from the Open Quantum Materials Database"}, "ground_state": {"method": "r²SCAN", "program": "our DFT code", "energy_above_hull_meV_per_atom": 77, "magnetic_order": "none"}, "notes_on_the_results": {"notes": ["VASP then ran HSE06 on two of the defect's structures and on the perfect cell, with the atoms held. Those are the states that were stable in r²SCAN or might become so, and the hybrid hasn't tested any other charge. The valence-band top is the perfect cell's highest level, moved by r²SCAN's step from its k-point to the true top, and the gap of 1.5 eV is HSE06's by our DFT code. These values leave out spin–orbit coupling, which narrows the ground state's gap by 0.09 eV.", "As the Fermi level rises through the gap, the defect's charge goes from +1 to 0. (+1/0) is shallow: no deeper state of its electron was found, and a hydrogen-like model with a calculated band mass of 0.46 free-electron masses binds it by roughly 0.054 eV. No negative state was found to be stable in the gap.", "Counting from the valence-band top, the study from r²SCAN's energies, in the same gap, has (+1/0) shallow, about 0.054 eV from the conduction-band bottom by a hydrogen-like model.", "At a charge of +1, it has 3 Ga at 2.11 Å and 1 Au at 2.23 Å, where O had 3 Ga at 1.99 Å and 1 Au at 2.10 Å.", "At a charge of −1 the extra electrons spread widely from each of the search's usual starting structures that settled in PBEsol, whose conduction band lies too low. So four distorted starting structures were relaxed again at a k-point where that band lies 0.85 eV higher. None gave a settled structure with those electrons localised in the gap. A DX centre isn't ruled out."], "on_the_method": {"known_error": "Twenty donors' levels were 0.13 eV from measured ones on average, but the eight deeper than 0.1 eV were 0.3 off and the worst 1.2."}}, "run_times": {"this_property": ["Our DFT code, r²SCAN single point (8 atoms, 128 k-points): 10 s on 4 vCPUs (Intel Xeon).", "Our DFT code, HSE06 single point with band energies (8 atoms, 243 k-points, bands at 2 k-points): 48 s on 16 vCPUs (Intel Xeon).", "Our DFT code, r²SCAN single point with band energies (8 atoms, 300 k-points, bands at 4 k-points): 9 s on 4 vCPUs (Intel Xeon).", "Our DFT code, r²SCAN DFPT Γ-point phonons, permittivity and Born charges with their ground state (8 atoms, 243 k-points, further k-points of its own for the field's response): 52 s on 16 vCPUs (Intel Xeon).", "pydefect, finite-size charge corrections, 11 runs: 2 to 4 s each on 4 vCPUs (Intel Xeon), summing to 35 s.", "Its runs, timed or not, include those on the perfect crystal, and the semilocal search for the defect's structures."]}}